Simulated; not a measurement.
{"formula": "MgGa4O7", "space_group": "C2/c", "property": "electronic permittivity and Born charges", "method": {"name": "HSE06 perturbation theory, with the ions held, on the structure from r²SCAN", "program": "dft", "known_error": "In our tests of HSE06 on 19 crystals without moments, the electronic permittivity was typically 2% from the measured one, and at worst 35% too low."}, "notes": ["Those differ slightly, which adds to the error of any difference between the runs, and can by itself fail a check.", "The indices and the reflectance, at normal incidence, hold well below the gap and above the vibrations, and the polarisability is by Clausius and Mossotti's relation. A single permittivity is a mean over directions, and the single index and the reflectance follow from the mean electronic permittivity. The principal indices are listed lowest first, and the birefringence is their spread.", "Tensors have x along a and y in the plane of a and b, and a Born tensor is that of the atom at its site's listed position, with a row for each direction of the field. An element's sites are numbered in the structure's order.", "The structure's stability wasn't tested in HSE06.", "The remaining notes are on the crystal's structure and ground state.", "The gap in r²SCAN is typically 20 to 30% too narrow, by our tests."], "caution": "Some of these results are doubtful; see the notes after them.", "values": {"electronic_permittivity": 3.07, "refractive_index": 1.75, "principal_refractive_indices": [1.73, 1.747, 1.777], "birefringence": 0.047, "reflectance_below_the_gap": 0.075, "electronic_polarisability_Å3_per_formula_unit": 14.3, "electronic_permittivity_tensor": [[2.99, 0, 0.02], [0, 3.05, 0], [0.02, 0, 3.16]], "born_charges_e": [{"site": "Mg", "mean": 2.13, "tensor": [[1.95, 0, 0.05], [0, 2.19, 0], [0.07, 0, 2.27]]}, {"site": "Ga1", "mean": 2.83, "tensor": [[2.75, -0.04, 0.02], [0.12, 2.73, 0.07], [0.03, -0.21, 3.0]]}, {"site": "Ga2", "mean": 2.79, "tensor": [[2.76, -0.22, 0.09], [-0.1, 2.7, -0.37], [0.08, 0.17, 2.92]]}, {"site": "O1", "mean": -2.03, "tensor": [[-2.31, 0, -0.08], [0, -1.79, 0], [-0.11, 0, -1.99]]}, {"site": "O2", "mean": -1.85, "tensor": [[-1.29, 0.14, -0.19], [0.04, -2.46, 0.2], [-0.18, 0.13, -1.8]]}, {"site": "O3", "mean": -1.88, "tensor": [[-1.74, 0.19, 0.31], [0.17, -1.75, 0.31], [0.29, 0.34, -2.14]]}, {"site": "O4", "mean": -1.95, "tensor": [[-2.3, 0.4, -0.22], [0.3, -1.42, -0.21], [-0.2, -0.24, -2.12]]}]}, "structure": {"cell": {"a": 12.581, "b": 8.856, "c": 5.471, "beta": 104.97}, "sites": [["Mg", "4e", 0, 0.2194, 0.25], ["Ga", "8f", 0.1212, 0.4359, 0.7133], ["Ga", "8f", 0.1465, 0.0836, 0.8319], ["O", "4e", 0, 0.4541, 0.25], ["O", "8f", 0.1014, 0.2414, 0.6141], ["O", "8f", 0.1053, 0.0849, 0.1302], ["O", "8f", 0.1994, 0.4364, 0.0553]], "relaxed_in": "r²SCAN", "starting_structure": "a guess, made by putting other elements into another crystal's structure, and relaxing or resizing it with learned potentials"}, "ground_state": {"method": "r²SCAN", "program": "dft", "energy_above_hull_meV_per_atom": 41, "magnetic_order": "none"}, "notes_on_the_results": {"notes": ["The field's k-mesh was a little too coarse. So HSE06's response is corrected by two thirds of the change that r²SCAN shows from that mesh to a converged one, since HSE06's electronic permittivity changed by about that share in our tests. Uncorrected, the mean electronic permittivity is 3.04."]}, "run_times": {"this_property": ["HSE06 single point (24 atoms, 9 k-points): 15 s on 16 vCPUs (AMD EPYC).", "HSE06 DFPT permittivity and Born charges with their ground state (24 atoms, 9 k-points): 8.7 min on 16 vCPUs (AMD EPYC).", "r²SCAN DFPT permittivity and Born charges with their ground state (24 atoms, 9 k-points): 48 s on 16 vCPUs (AMD EPYC).", "r²SCAN DFPT permittivity and Born charges with their ground state (24 atoms, 36 k-points, further k-points of its own for the field's response): 33 s on 16 vCPUs (AMD EPYC).", "Together these used 2.8 vCPU-hours."]}}